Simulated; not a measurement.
{"formula": "NiPtCl6", "space_group": "P-31c", "property": "altermagnetism and spin splitting", "method": {"name": "r²SCAN+U+rVV10 (U = 2.4 eV on Ni)", "program": "dft", "known_error": "Its classing of a given order agreed with a second analysis for all 137 antiferromagnets in our tests, so it is as sure as the calculated order and structure."}, "notes": ["These values belong to the calculated collinear order, which may well not be the real one, and another order would have others.", "In the calculated order, spins are opposed in all of the Ni–Ni pairs at 5.67 Å and in none at 6.01 Å. The real crystal's pattern can be another.", "The values leave out spin–orbit coupling.", "The remaining notes are on the crystal's structure and ground state.", "In our tests on five chlorides and bromides, the gap in r²SCAN with a U was up to 1.5 eV too narrow.", "r²SCAN+U+rVV10 can choose the wrong magnetic order, or give one to a crystal that really has none."], "values": {"is_altermagnet": false, "largest_spin_moment_within_a_sphere_μB": 1.67}, "structure": {"cell": {"a": 6.008, "c": 11.333}, "sites": [["Ni", "2a", 0, 0, 0.25], ["Pt", "2c", "1/3", "2/3", 0.25], ["Cl", "12i", 0.0217, 0.3425, 0.1323]], "relaxed_in": "r²SCAN+U+rVV10 (U = 2.4 eV on Ni)", "starting_structure": "a guess, made by putting other elements into another crystal's structure, and relaxing or resizing it with learned potentials"}, "ground_state": {"method": "r²SCAN+U+rVV10", "program": "dft", "energy_above_hull_meV_per_atom": 0, "magnetic_order": "antiferromagnetic"}, "notes_on_the_results": {"notes": ["It isn't an altermagnet, since an inversion takes one spin's atoms to the other's, which makes the two spins' bands the same at every k-point. None of the orders that were searched is one."]}}